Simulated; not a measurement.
{"formula": "Ba3CoN3", "space_group": "P6_3/m", "property": "magnetic ground state among collinear orders", "method": {"name": "r²SCAN", "program": "dft", "known_error": "On metals of V to Ni other than oxides and halides in our tests, it told rightly whether a magnet has a net moment or is an antiferromagnet in 82 of 96, made strong magnets' net moments 14% too large on average, and gave moments to 13 of 22 that have no magnetic order. Its competing phases and elements may have used any of our builds. Put on one zero, their energies agreed within 0.13 meV per atom in nine of ten, but about one magnetic run in fifty ended in another state."}, "notes": ["The moments are spins alone, and a site's is that within a sphere whose radius is about 0.4 of its atom's shortest bond.", "Plain r²SCAN's moments in the antiferromagnetic metals that we tested were about right where the measured ones are large, but 1 to 2 μB too high where those are about 2 μB or less. Plain r²SCAN also gives moments, small or large, to many metals that have no magnetic order."], "caution": "Some of these results are doubtful; see the notes after them.", "values": {"magnetic_order": "antiferromagnetic", "kind_of_order_is_decided_in_this_method": true, "net_moment_μB_per_formula_unit": 0.0, "site_moments_μB": {"Co": [1.99, -1.99], "N": [0.24, -0.24]}, "list_of_orders": [{"order": "the ground state's order (spins opposed in 5/8 of the Co–Co pairs at 5.47 Å)", "energy_meV_per_magnetic_atom": -48}, {"order": "spins opposed in 1/4 of the Co–Co pairs at 5.47 Å", "energy_meV_per_magnetic_atom": -31}, {"order": "spins opposed in half of the Co–Co pairs at 5.47 Å", "energy_meV_per_magnetic_atom": -26}, {"order": "parallel spins", "energy_meV_per_magnetic_atom": 0}]}, "structure": {"cell": {"a": 8.213, "c": 5.464}, "sites": [["Ba", "6h", 0.3644, 0.0697, 0.25], ["Co", "2c", "1/3", "2/3", 0.25], ["N", "6h", 0.126, 0.6858, 0.25]], "relaxed_in": "r²SCAN", "starting_structure": "a calculated one from the Materials Project"}, "ground_state": {"method": "r²SCAN", "program": "dft", "energy_above_hull_meV_per_atom": 0}, "notes_on_the_results": {"notes": ["By their coarse meshes of k-points, the list's energies can be several meV off.", "Spins are opposed in 5/8 of the Co–Co pairs at 5.47 Å. The spins form (001) layers 2.7 Å apart, two up and two down.", "This is the lowest state found from eight collinear starts. The list's distances and energies, per Co, are from rougher runs with fewer k-points, on the structure relaxed from parallel spins. With the two compared states relaxed and with the full k-points, this state lies 57 meV per Co below parallel spins. The list leaves out further states, from +2.5 up.", "By our own fit to the orders' energies, the couplings compete. So a non-collinear order, which this search leaves out, is likely to be lower.", "The ground state's bands, in r²SCAN, touch or overlap only slightly, and that functional can close a real gap."]}}